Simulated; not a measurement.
{"formula": "CaAs2", "space_group": "Pnma", "property": "band gap", "method": {"name": "HSE06, without phonons or spin–orbit coupling", "program": "dft", "known_error": "In our tests HSE06 closed several narrow gaps, of up to 0.3 eV, and an optical one of 0.75 eV. A zero can also be false where the real crystal has a lower symmetry."}, "caution": "The crystal's structure or ground state is in some doubt; see the notes after the results.", "values": {"band_gap_eV": 0.0}, "structure": {"cell": {"a": 6.981, "b": 3.752, "c": 10.6}, "sites": [["Ca", "4c", 0.194, 0.25, 0.1219], ["As", "4c", 0.1407, 0.25, 0.4124], ["As", "4c", 0.1571, 0.25, 0.8293]], "relaxed_in": "r²SCAN", "starting_structure": "a calculated one from the Alexandria database"}, "ground_state": {"method": "r²SCAN", "program": "dft", "energy_above_hull_meV_per_atom": 21, "band_gap_eV": 0.0, "magnetic_order": "none"}, "notes_on_the_results": {"notes": ["The valence and conduction bands overlap, by at least 0.03 eV.", "The remaining notes are on the crystal's structure and ground state.", "The ground state's bands, in r²SCAN, touch or overlap only slightly, and that functional can close a real gap."]}, "run_times": {"this_property": ["HSE06 single point with band energies (12 atoms, 72 k-points, bands at 5 k-points): 50 s on 16 vCPUs (AMD EPYC)."]}}